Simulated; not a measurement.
{"molecule": "NbCl5(py)", "what": "The cross section and rate for the ionisation of pentachloro(pyridine)niobium by electrons, with its polarisability, in the gas", "formula": "C5H5Cl5NNb", "ligands": {"py": "pyridine"}, "about": "Each species is calculated as one molecule in vacuum, in its lowest form found. Molecules are chosen to fill series, and some have never been made.", "series": ["The ions of MCl5(py), in the gas", "The ions of NbCl5L (L neutral), in the gas"], "method": {"structure": "The lowest form found of the neutral, a singlet, from starts that the learned potential OrbMol-v2 proposed. It was relaxed in ωB97X-D3(BJ), in PySCF.", "cross_section": "The binary-encounter-Bethe (BEB) model of Kim and Rudd (Phys. Rev. A 50, 3954), a formula with no fitted constant, on the binding and kinetic energies of Hartree–Fock orbitals from PySCF 2.15.1. Those are in def2-TZVP. The level with the largest share (98%) of the orbital that ωB97X-D3(BJ)'s ion lacks is moved to ωB97M-V's vertical ionisation energy, as is any that lies above that, and the others keep Hartree–Fock's energies, which are often too deep. The rates depend strongly on those levels, so they're rougher than the peak. It's the total over all the ions that a collision gives, but leaves out excitation followed by autoionisation. Orbitals of like energies are listed together. Atoms beyond Ne have that basis uncontracted, and SBKJC core potentials, after Huo and Kim (Chem. Phys. Lett. 319, 576). Ionisation from those cores is left out.", "on_G₀W₀'s_levels": "The same sum, on ωB97X-D3(BJ)'s orbitals in that basis, with their binding energies from PySCF's G₀W₀ (density-fitted, by analytic continuation), and with no level moved. Each estimates a band of the photoelectron spectrum, without spin–orbit coupling, though beyond about 20 eV a real band often breaks up into satellites. Levels that DFT puts deeper than 40 eV only keep DFT's energies, and are marked so. A level's make-up is Löwdin's, in the free atoms' orbitals.", "dipole_and_polarisability": "ωB97M-V without its VV10 term, in PySCF, with all electrons in x2c-TZVPPall and diffuse functions. The polarisability is the electronic part alone, from the dipole in small static fields."}, "checks_against_measurements": ["On 1 measured peak cross section of a transition metal's compound, BEB on Hartree–Fock's levels is off by 0.30 Å² (2.0%), but that is too few to judge. BEB on G₀W₀'s levels is off by 9.7%.", "The rates, and the cross sections away from the peak, aren't checked.", "On 23 measured first photoelectron bands of transition metals' compounds (mostly closed shells), G₀W₀ is off by a mean of 0.25 eV (2.6%) and at most 0.7 eV, which passes the limit of 5% that was set beforehand. Their deeper levels aren't checked.", "On 16 measured polarisabilities (of hydrides, halides, three metallocenes and OsO4), ωB97M-V is off by a mean of 0.31 Å³ (3.6%), which passes the limit of 6% that was set beforehand, as do its trends. It had no case like this one, so this counts as unchecked."], "vertical_ionisation_energy_eV": {"ωB97M-V": 10.29, "PBE0-D3(BJ)": 9.79, "r²SCAN-D4": 9.47, "B2GP-PLYP-D3(BJ)": 10.36}, "Hartree–Fock_orbitals_[binding_eV,kinetic_eV,electrons]": [[10.5, 29.1, 2, "moved to the ionisation energy"], [11.4, 26.0, 2], [11.6, 32.0, 2], [12.2, 25.3, 8], [12.4, 23.5, 2], [12.5, 29.6, 2], [13.7, 24.8, 4], [13.8, 36.1, 2], [14.2, 22.7, 4], [14.7, 21.6, 2], [15.3, 37.8, 2], [15.4, 28.0, 6], [16.5, 28.9, 2], [17.5, 32.8, 2], [17.5, 36.2, 2], [18.8, 35.0, 2], [19.3, 42.2, 2], [21.0, 27.6, 2], [24.6, 42.3, 4], [28.9, 19.8, 2], [29.1, 16.0, 4], [29.4, 40.5, 2], [29.7, 15.7, 4], [30.8, 43.5, 2], [35.9, 49.5, 2], [50.8, 45.9, 6], [80.5, 31.4, 2], [307.5, 435.9, 10], [425.6, 601.9, 2]], "BEB_cross_section_Å²": {"12 eV": 0.327, "15 eV": 3.21, "20 eV": 10.0, "30 eV": 19.7, "50 eV": 27.9, "70 eV": 29.7, "100 eV": 29.0, "200 eV": 23.0, "500 eV": 13.4, "1000 eV": 8.14}, "its_peak": {"eV": 75, "Å²": 29.8}, "BEB_rate_coefficient_for_Maxwellian_electrons_m³_per_s": {"kT = 2 eV": {"value": 4.5e-16, "with_the_methods'_highest_and_lowest_ionisation_energies": [4.5e-16, 5.2e-16]}, "kT = 3 eV": {"value": 4.5e-15, "with_the_methods'_highest_and_lowest_ionisation_energies": [4.5e-15, 4.9e-15]}, "kT = 5 eV": {"value": 3.4e-14, "with_the_methods'_highest_and_lowest_ionisation_energies": [3.4e-14, 3.6e-14]}, "kT = 10 eV": {"value": 1.9e-13, "with_the_methods'_highest_and_lowest_ionisation_energies": [1.9e-13, 2e-13]}}, "on_G₀W₀'s_levels": {"G₀W₀_levels_[binding_eV,kinetic_eV,electrons,make-up]": [[10.4, 27.3, 2, "83% Cl 3p"], [10.4, 29.8, 2, "62% C 2p, 36% Cl 3p"], [10.9, 27.5, 4, "88% Cl 3p"], [11.0, 25.4, 4, "99% Cl 3p"], [11.2, 33.0, 2, "71% Cl 3p"], [11.3, 24.3, 2, "80% Cl 3p"], [11.5, 31.0, 2, "46% C 2p, 34% Cl 3p"], [12.3, 35.5, 2, "46% Cl 3p, 22% C 2p"], [12.4, 25.0, 4, "91% Cl 3p"], [12.9, 24.2, 4, "68% Cl 3p, 23% Nb 4d"], [13.2, 23.3, 2, "74% Cl 3p, 22% Nb 4d"], [13.7, 28.0, 6, "67% Cl 3p"], [14.0, 37.9, 2, "57% C 2p, 27% H 1s"], [14.9, 30.1, 2, "55% C 2p, 35% N 2p"], [15.5, 37.1, 2, "41% C 2p, 25% N 2p"], [15.8, 33.4, 2, "69% C 2p, 24% H 1s"], [17.0, 35.6, 2, "41% C 2p, 37% H 1s"], [17.2, 42.5, 2, "74% C 2p"], [18.8, 27.7, 2, "51% C 2p, 24% H 1s"], [21.5, 43.1, 4, "42% C 2p, 29% C 2s"], [24.2, 16.1, 4, "91% Cl 3s"], [24.2, 21.0, 2, "84% Cl 3s"], [24.8, 16.0, 4, "83% Cl 3s"], [25.1, 40.3, 2, "50% C 2s"], [26.2, 44.2, 2, "53% C 2s, 26% C 2p"], [30.2, 50.2, 2, "38% N 2s, 33% C 2s"], [45.0, 45.6, 6, "98% Nb 4p", "DFT's"], [70.4, 31.4, 2, "97% Nb 4s", "DFT's"], [281.4, 435.4, 10, "99% C 1s", "DFT's"], [394.2, 601.3, 2, "100% N 1s", "DFT's"]], "BEB_cross_section_Å²": {"12 eV": 1.09, "15 eV": 5.67, "20 eV": 14.0, "30 eV": 25.2, "50 eV": 33.8, "70 eV": 35.4, "100 eV": 34.0, "200 eV": 26.5, "500 eV": 15.3, "1000 eV": 9.22}, "its_peak": {"eV": 70, "Å²": 35.4}, "BEB_rate_coefficient_for_Maxwellian_electrons_m³_per_s": {"kT = 2 eV": 8e-16, "kT = 3 eV": 7.2e-15, "kT = 5 eV": 4.9e-14, "kT = 10 eV": 2.5e-13}, "agreement": "Its first level, at 10.38 eV, is 1% above ωB97M-V's vertical ionisation energy. Its peak is 19% above that on Hartree–Fock's levels, and its rate at kT = 3 eV is 58% above theirs."}, "in_ωB97M-V": {"dipole_moment_D": 6.33, "mean_polarisability_Å³": 27.6}, "atoms_in_ωB97X-D3(BJ)_Å": "Nb 0.000 0.000 0.000; Cl -1.700 -1.068 -1.157; Cl 1.938 1.099 0.639; Cl -0.935 -0.128 2.046; Cl 1.160 -2.005 0.088; Cl -0.922 2.036 -0.612; C 0.986 -0.928 -2.967; C 1.554 -0.892 -4.234; C 2.143 0.292 -4.674; C 2.137 1.396 -3.824; C 1.546 1.276 -2.572; N 0.982 0.135 -2.150; H 0.516 -1.834 -2.584; H 1.531 -1.786 -4.860; H 2.601 0.353 -5.665; H 2.584 2.348 -4.118; H 1.521 2.115 -1.876", "run_times": ["ωB97X-D3(BJ) relaxations of a neutral species, with its vibrations, and its single points in four functionals and with spin–orbit coupling, and its ions at that structure, its Hartree–Fock orbitals and its dipole in small fields, in PySCF (17 atoms): 1,899 s on 16 vCPUs (AMD EPYC).", "ωB97X-D3(BJ) single points of a neutral and its cation, with the neutral's Hartree–Fock orbitals and G0W0 levels, in PySCF (17 atoms): 1,174 s on 16 vCPUs (AMD EPYC)."]}